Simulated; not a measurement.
{"formula": "Lu3AlO6", "space_group": "R-3", "property": "large polarons", "method": {"name": "r²SCAN, by Fröhlich's model and Feynman's solution of it, from the band masses, the Born charges and the vibrations at Γ", "program": "dft", "known_error": "In our tests on six simple semiconductors and halides, the electrons' coupling lay within 20% of the value that follows from measurements in five (listed by Devreese, arXiv:cond-mat/0004497) and was half of it in CuCl (whose measured phonon we took from memory), and holes, edges of d or f bands and compounds of Pb, Bi or Po weren't tested."}, "notes": ["r²SCAN puts lutetium's filled 4f level too high, which may make the holes too heavy. In our tests on 66 wide-gap oxides of Lu, their conductivity mass in r²SCAN was typically 1.5 times that on HSE06's bands, and in 20 it was over twice that.", "Masses are in electron masses, at the polar phonons' energy from each band edge, and α is the Fröhlich coupling. The model leaves out short-range forces, which can trap a carrier whatever its α.", "Here k is in the reciprocal vectors of the cell that is given.", "The remaining notes are on the crystal's structure and ground state.", "The gap in r²SCAN is typically 20 to 30% too narrow, by our tests."], "structure": {"cell": {"a": 9.06, "c": 10.428}, "sites": [["Lu", "18f", 0.0418, 0.2679, 0.2034], ["Al", "3a", 0, 0, 0], ["Al", "3b", 0, 0, 0.5], ["O", "18f", 0.0274, 0.1818, 0.8888], ["O", "18f", 0.0272, 0.1975, 0.4028]], "relaxed_in": "r²SCAN", "starting_structure": "a calculated one from the Materials Project"}, "values": {"electron_frohlich_coupling": 1.55, "electron_polaron_binding_meV": 121, "electron_polaron_mass_m_e": 0.56, "hole_frohlich_coupling": 4.23, "hole_polaron_binding_meV": 346, "hole_polaron_mass_m_e": null, "mean_longitudinal_polar_phonon_meV": 77}, "ground_state": {"method": "r²SCAN", "program": "dft", "energy_above_hull_meV_per_atom": 33, "magnetic_order": "none"}, "notes_on_the_results": {"notes": ["ε∞ is 3.72 and ε₀ is 11.4, and 1/ε∞ − 1/ε₀, as a mean over directions, is 0.181. The longitudinal polar modes that screen most lie between 56 and 84 meV.", "Electrons, at Γ: the conductivity mass is 0.42, and α uses ⟨√m⟩² = 0.41. Summed over the polar modes, α is 1.55, and with a mean phonon of 77 meV the length √(ħ/2mω) is 11.0 Å. The polaron is bound by 121 meV, and its mass is 0.56.", "Holes, at the zone-boundary point k = (0.5, 0.5, 0): the conductivity mass is 3.3, and α uses ⟨√m⟩² = 3.1. Summed over the polar modes, α is 4.23, and with a mean phonon of 77 meV the length √(ħ/2mω) is 4.0 Å. The polaron is bound by 346 meV, and its mass is 12. With the band's anisotropy, the coupling adds to the polaron's mass, to first order, as α = 5.56 would in a round band. By direction and band, the masses run from about 1.0 to 9.1 or more, so one mass stands for them only roughly. The polaron's mass counts as no value, since at so strong a coupling it rises steeply with any error in α, and the carrier may trap itself. Many carriers would lie further from the edge than the band was followed, so the conductivity mass and the polaron's mass are rough.", "Each band within 0.12 eV of an edge is calculated out to 0.4 Å⁻¹ from it, and interpolated smoothly between the calculated directions. The conductivity mass is from the carriers' mean squared speed in those bands, by Boltzmann's weights. Their kT is set to two fifths of the phonons' energy, so that a parabolic band's current would be carried at that energy.", "For the coupling and the range of masses, a band is taken as a parabola in each direction, which understates α and the polaron's mass where it flattens further out. Where it doesn't reach the phonons' energy, the parabola is fitted where it comes nearest to that, and is rough. In the coupling, a split-off band counts by its Boltzmann factor at 300 K, or is left out if it's over 0.04 eV away and flat in some direction. A polaron's mass is the conductivity mass times the factor that Feynman's whole solution gives for the ellipsoid that best fits its band."]}, "run_times": {"this_property": ["r²SCAN DFPT Γ-point phonons, permittivity and Born charges with their ground state (20 atoms, 54 k-points, further k-points of its own for the field's response): 5 s on one H100 GPU.", "r²SCAN single point with band energies, 2 runs (20 atoms, 54 k-points): 17 s (bands at 77 k-points) and 21 s (bands at 189 k-points) on 16 vCPUs (AMD EPYC).", "Together these used 10 vCPU-minutes and 5 s of an H100."]}}